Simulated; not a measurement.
{"formula": "SrMg5Ir2", "space_group": "Immm", "property": "Bader charges", "method": {"name": "r²SCAN, with Bader's analysis of the density", "program": "our DFT code", "known_error": "In our tests on over 100 crystals, our DFT code's and VASP's mean charges of an element differed by 0.01 e in the median, and by about 0.3 e at most, in perchlorates, where our DFT code's match a calculation with all the electrons."}, "notes": ["Sites are numbered by element in the order of the structure's list, and are given only where an element's atoms differ by 0.05 e or more.", "A Bader charge is not an oxidation state: in a salt it's usually smaller, and in an alloy it also counts how the atoms share the space.", "Our own script averages the atoms' charges, and gives any maximum of the density on a bond between two like atoms of a non-metal or metalloid to those atoms.", "Electrons between the atoms, as in an electride, count as an atom's unless the density has a maximum there.", "The values leave out spin–orbit coupling."], "values": {"mean_charges_e": {"Sr": 1.37, "Mg": 1.33, "Ir": -4.02}, "charges_of_unlike_sites_e": {"Mg1": 1.29, "Mg2": 1.35}, "mean_basin_volumes_Å3": {"Sr": 21.3, "Mg": 9.5, "Ir": 54.1}}, "structure": {"cell": {"a": 4.304, "b": 8.054, "c": 10.208}, "sites": [["Sr", "2a", 0, 0, 0], ["Mg", "2d", 0.5, 0, 0.5], ["Mg", "8l", 0, 0.181, 0.3267], ["Ir", "4j", 0.5, 0, 0.2499]], "relaxed_in": "r²SCAN", "starting_structure": "a calculated one from the Alexandria database"}, "ground_state": {"method": "r²SCAN", "program": "our DFT code", "energy_above_hull_meV_per_atom": 23, "magnetic_order": "none"}, "run_times": {"this_property": ["Our DFT code, r²SCAN single point with Bader charges (8 atoms, 540 k-points): 22 s on 4 vCPUs (AMD EPYC)."]}}